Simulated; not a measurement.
{"formula": "Ho(TeO3)Cl", "space_group": "Pnma", "property": "lattice thermal conductivity", "of": {"temperature_K": 300}, "method": {"name": "the phonons' Boltzmann equation with three-phonon, four-phonon and isotope scattering, and wave-like tunnelling between branches, on forces from r²SCAN", "program": "Our DFT code, phono3py 4.13 and FourPhonon 1.3, with our own scripts for the force constants", "known_error": "In our test of r²SCAN near 300 K on 44 crystals that are bonded in three dimensions, it lay typically 13% above single crystals' measured values and 50% above polycrystals', and one in ten was off by a factor of 2."}, "notes": ["The conductivity is a mean over directions, for the perfect lattice as it is at 0 K, whether or not that survives to this temperature.", "The force constants were fitted to the forces in 58 randomly displaced supercells, with Born charges found by perturbation theory in our DFT code with r²SCAN.", "The strongest bonds set the cubic forces' share, which says little of a loosely held atom.", "The carriers' medians are weighted by the heat that each mode carries, and that of the free path needn't be the product of the other two. These medians follow whichever modes still carry the heat, so more scattering can raise them.", "The carriers' speed along a direction is only its part that way, and the figures that name no direction are of the mean.", "Branches are counted from the lowest at each wavevector.", "The phonons' mesh has 245 wavevectors, and a listed mode's share of the heat is that of all its equivalent wavevectors together. The modes nearest Γ also stand for the longer waves that the mesh misses, so their shares, and those of the lowest frequencies, depend on the mesh. The four-phonon rates are sampled at random, so the lifetime and share of a mode that is scattered mostly that way can be far off.", "Tunnelling between branches is in the conductivity, and is left out of the shares of the heat and of the medians.", "The 4f levels of Ho, which scatter phonons and hold heat in a real crystal, are left out.", "Wavevectors q are in the reciprocal axes of the conventional cell.", "Our tests of these vibrations against measurement had no crystal with a partly filled 4f shell in the core.", "The values leave out spin–orbit coupling.", "The remaining notes are on the crystal's structure and ground state.", "Ho is calculated as trivalent, with its 4f electrons held in the core, so their moment and levels are left out. Its PAW file is pslibrary's, regenerated with an added f projector that was set by agreement with VASP.", "The gap in r²SCAN is usually too narrow, but the 4f levels that are left out, above all Pr's and Tb's, can really lie inside a wide gap, and make the real one narrower still.", "The ground state's values with spin–orbit coupling are our DFT code's without it, plus the changes that VASP finds in r²SCAN, since our DFT code can't add it with our PAW files that hold 4f electrons in the core."], "caution": "Some of these results are doubtful; see the notes after them.", "structure": {"cell": {"a": 7.381, "b": 6.936, "c": 9.04}, "sites": [["Ho", "4c", 0.0914, 0.25, 0.0362], ["Te", "4c", 0.1857, 0.25, 0.6306], ["Cl", "4c", 0.4239, 0.25, 0.1904], ["O", "4c", 0.2407, 0.25, 0.8299], ["O", "8d", 0.143, 0.5663, 0.0667]], "relaxed_in": "r²SCAN", "starting_structure": "a measured one from the Crystallography Open Database"}, "values": {"conductivity_W_per_m_K": 1.8, "conductivity_by_axis_W_per_m_K": {"a": 0.9, "b": 2.8, "c": 1.7}, "isotopically_pure_conductivity_W_per_m_K": 1.8, "conductivity_in_100_nm_grains_W_per_m_K": 1.5, "conductivity_by_axis_within_one_100_nm_grain_W_per_m_K": {"a": 0.76, "b": 2.3, "c": 1.4}, "frequency_below_which_heat_is_carried_in_100_nm_grains_cm-1": {"50%": 43, "90%": 182}, "percent_of_heat_by_the_lowest_three_branches_in_100_nm_grains": 49, "lattice_thermal_diffusivity_mm2_per_s": 1.0, "isochoric_heat_capacity_MJ_per_m3_K": 1.76, "heat_carriers": {"median_free_path_nm": 15, "median_speed_km_per_s": 2.0, "median_lifetime_ps": 5.8, "percent_of_heat_capacity_that_carries_half_the_heat": 1.4}, "heat_carriers_along_the_best_direction": {"median_speed_km_per_s": 2.0, "median_lifetime_ps": 4.9, "percent_of_heat_capacity_that_carries_half_the_heat": 0.92}, "heat_carriers_along_the_worst_direction": {"median_speed_km_per_s": 1.2, "median_lifetime_ps": 7.9, "percent_of_heat_capacity_that_carries_half_the_heat": 0.48}, "frequency_below_which_heat_is_carried_cm-1": {"50%": 41, "90%": 165}, "percent_of_heat_by_frequency_cm-1": {"0 to 50": 65, "50 to 100": 16, "100 to 150": 8, "150 to 200": 5, "200 to 250": 1, "250 to 300": 1, "over 300": 4}, "percent_of_heat_by_branch": {"1": 16, "2": 24, "3": 17, "4": 9, "5": 2, "6": 1, "7 to 72": 30}, "modes_that_carry_the_most_heat": [{"branch": 2, "at": "q = (0, 1/7, 0)", "equivalent_wavevectors": 2, "frequency_cm-1": 14, "speed_km_per_s": 2.0, "lifetime_ps": 110, "percent_of_heat": 3.9}, {"branch": 3, "at": "q = (1/7, 1/7, 0)", "equivalent_wavevectors": 4, "frequency_cm-1": 37, "speed_km_per_s": 4.9, "lifetime_ps": 9.4, "percent_of_heat": 3.2}, {"branch": 3, "at": "q = (0, 1/7, 0)", "equivalent_wavevectors": 2, "frequency_cm-1": 37, "speed_km_per_s": 5.0, "lifetime_ps": 14, "percent_of_heat": 2.9}, {"branch": 2, "at": "q = (1/7, 0, 1/5)", "equivalent_wavevectors": 4, "frequency_cm-1": 19, "speed_km_per_s": 2.0, "lifetime_ps": 36, "percent_of_heat": 2.2}, {"branch": 4, "at": "q = (0, 0, 1/5)", "equivalent_wavevectors": 2, "frequency_cm-1": 33, "speed_km_per_s": 4.3, "lifetime_ps": 12, "percent_of_heat": 2.1}, {"branch": 2, "at": "q = (1/7, 1/7, 1/5)", "equivalent_wavevectors": 8, "frequency_cm-1": 35, "speed_km_per_s": 2.9, "lifetime_ps": 9.3, "percent_of_heat": 2.1}, {"branch": 2, "at": "q = (1/7, 1/7, 0)", "equivalent_wavevectors": 4, "frequency_cm-1": 21, "speed_km_per_s": 2.1, "lifetime_ps": 27, "percent_of_heat": 1.8}, {"branch": 2, "at": "q = (0, 1/7, 1/5)", "equivalent_wavevectors": 4, "frequency_cm-1": 31, "speed_km_per_s": 3.0, "lifetime_ps": 13, "percent_of_heat": 1.8}], "heat_capacity_weighted_anharmonic_linewidth_percent_of_frequency": 3.1, "cubic_forces_at_classical_thermal_displacements_percent_of_harmonic": 16, "four_phonon_percent_of_heat_carrying_phonons_scattering": 21, "tunnelling_percent_of_conductivity": 13}, "ground_state": {"method": "r²SCAN", "program": "our DFT code", "energy_above_hull_meV_per_atom": 0, "magnetic_order_without_4f_moments": "none"}, "notes_on_the_results": {"notes": ["The conductivity would be 28% higher without four-phonon scattering, and unchanged in the relaxation-time approximation.", "Our own correction for the longest sound waves, which phono3py's mesh samples poorly, gives 11% of the conductivity.", "The grains' walls are taken to scatter every phonon. The conductivity in grains includes 0.24 W/(m K) of tunnelling, which was calculated again with the walls' scattering added to the modes' widths. The values by axis within one grain include tunnelling.", "Tunnelling isn't calculated again for the mean values without four-phonon scattering and with one isotope of each element, but is held at 0.24 W/(m K).", "By the fitted force constants, the lowest optical mode at Γ is 32 cm⁻¹, moving the atoms mostly along b, with 53% of its kinetic energy on Te, 31% on Ho and 10% on O; and the lowest mode of the waves that double the cell, at q = (1/2, 0, 0), is 23 cm⁻¹, moving the atoms mostly along b, with 41% of its kinetic energy on Ho, 39% on Te and 12% on O. Under 40 cm⁻¹ the fit can be off by tens of cm⁻¹, and can hide a weak instability. A mode can be low because its atoms are heavy, so these shares needn't show which atom is held most loosely.", "A separate calculation of its harmonic spectrum, by frozen waves, found no imaginary mode at its own wavevectors."]}, "run_times": {"this_property": ["Drawing of randomly displaced supercells: 2 s on 4 vCPUs (AMD EPYC).", "Our DFT code, r²SCAN single point, 58 runs: from 8 s (120 atoms, 1 k-point) to 34 s (120 atoms, 4 k-points) on 16 vCPUs (AMD EPYC), summing to 18 min.", "Our DFT code, r²SCAN single point, 4 runs (72 atoms, 2 k-points): 20 to 22 s each on 4 vCPUs (AMD EPYC), summing to 85 s.", "Our DFT code, r²SCAN DFPT permittivity and Born charges with their ground state (24 atoms, 24 k-points, 96-point k-mesh for the field's response in a reduced basis): 4.3 min on 16 vCPUs (AMD EPYC).", "phono3py and FourPhonon, phonon Boltzmann transport with three-phonon scattering and randomly sampled four-phonon processes, after a fit of force constants to given forces (24 atoms, 245 three-phonon q-points): 4.6 min on 16 vCPUs (Intel Xeon).", "Together these used 7.2 vCPU-hours."]}}